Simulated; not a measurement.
{"formula": "Cu2HgGeTe4", "space_group": "I-42m", "property": "Bader charges", "method": {"name": "r²SCAN+rVV10, with Bader's analysis of the density", "program": "our DFT code", "known_error": "In our tests on over 100 crystals, our DFT code's and VASP's mean charges of an element differed by 0.01 e in the median, and by about 0.3 e at most, in perchlorates, where our DFT code's match a calculation with all the electrons."}, "notes": ["A Bader charge is not an oxidation state: in a salt it's usually smaller, and in an alloy it also counts how the atoms share the space.", "Our own script averages the atoms' charges, and gives any maximum of the density on a bond between two like atoms of a non-metal or metalloid to those atoms.", "Electrons between the atoms, as in an electride, count as an atom's unless the density has a maximum there.", "The values leave out spin–orbit coupling.", "The remaining notes are on the crystal's structure and ground state.", "r²SCAN+rVV10 puts Cu's and Ag's filled d levels too high, so such a compound's gap is typically 0.6 to 1.1 eV too narrow, and can close."], "values": {"mean_charges_e": {"Cu": 0.21, "Hg": 0.14, "Ge": 0.42, "Te": -0.24}, "mean_basin_volumes_Å3": {"Cu": 16.9, "Hg": 28.7, "Ge": 21.3, "Te": 35.4}}, "structure": {"cell": {"a": 6.153, "c": 11.908}, "sites": [["Cu", "4d", 0, 0.5, 0.25], ["Hg", "2a", 0, 0, 0], ["Ge", "2b", 0, 0, 0.5], ["Te", "8i", 0.2357, 0.2357, 0.3617]], "relaxed_in": "r²SCAN+rVV10", "starting_structure": "a calculated one, made by putting other elements into a structure from the Materials Project or the Crystallography Open Database and relaxing it with the learned potential PET-OMat"}, "ground_state": {"method": "r²SCAN+rVV10", "program": "our DFT code", "energy_above_hull_meV_per_atom": 1, "magnetic_order": "none"}, "run_times": {"this_property": ["Our DFT code, r²SCAN+rVV10 single point with Bader charges (8 atoms, 432 k-points): 50 s on 4 vCPUs (AMD EPYC)."]}}